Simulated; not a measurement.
{"formula": "CrH", "space_group": "P6_3/mmc", "property": "the elastic constants, and the bulk, shear and Young's moduli", "method": {"name": "small strains, starting from the crystal as relaxed in BLYP", "program": "our DFT code", "run_in": "BLYP", "as_run": ["Our DFT code strained the relaxed crystal, in BLYP."], "in_general": "The cell is strained slightly along each independent direction, its atoms are relaxed, and the elastic constants are read from the stresses, in the ground state's own method and magnetic order. The moduli are Hill's means for a dense polycrystal at 0 K. They say how a perfect crystal gives at first, and nothing of when it yields or breaks. Our DFT code, VASP or ABINIT gives the forces and stresses, and our own scripts fit the constants to them. Outside our DFT code they also relax the atoms, and they correct VASP's stress for its cutoff."}, "notes": ["Our DFT code strained the relaxed crystal, in BLYP."], "values": {"bulk_modulus_in_GPa": 225, "shear_modulus_in_GPa": 133, "Young's_modulus_in_GPa": 334}, "structure": {"cell": {"a": 2.704, "c": 4.399}, "sites": [["Cr", "2c", "1/3", "2/3", 0.25], ["H", "2a", 0, 0, 0]], "relaxed_in": "BLYP", "starting_structure": "a calculated one from the Alexandria database"}, "notes_on_the_results": {"notes": ["Elastic constants in GPa (atoms relaxed under strains of about 2%, x along a and y in the plane of a and b): C₁₁ = 382, C₁₂ = 157, C₁₃ = 134, C₃₃ = 411, C₄₄ = 155.", "A polycrystal, by Hill's mean: bulk modulus 225 GPa, shear modulus 133 GPa, Young's modulus 334 GPa, Poisson's ratio 0.25."]}, "run_times": {"this_calculation": ["Our DFT code, BLYP relaxation in a fixed cell for the elastic constants, 3 runs (4 atoms, 12,393 k-points): from 9 s (1 step) to 43 s (3 steps) on 16 vCPUs, summing to 63 s.", "Our DFT code, BLYP relaxation in a fixed cell for the elastic constants (4 atoms, 12,393 k-points, 1 step): 3 s on 4 vCPUs (AMD EPYC).", "Together these used 17 vCPU-minutes."]}}